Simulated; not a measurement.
{"formula": "NbI5", "space_group": "P-1", "property": "an insulator's quasiparticle gap, as photoemission measures it", "method": {"name": "G₀W₀, starting from the crystal as relaxed in r²SCAN+rVV10", "program": "dft", "settings": {"start": "PBE"}, "as_run": ["G₀W₀ from PBE, by the DFT code, on the structure that r²SCAN+rVV10 relaxed in the DFT code, with the screening's full dependence on frequency and without spin–orbit coupling or phonons."], "by_quantity": ["band gap, least direct gap: G₀W₀ from PBE"], "in_general": "One step of many-body perturbation theory corrects a starting functional's band edges for screened exchange and correlation. Excitons, phonons and spin–orbit coupling, which usually lower absorption edges, are left out. Started from r²SCAN it averaged 0.1 eV above 24 simple solids' measured gaps, and started from HSE06 0.3, scattering by 0.2. From r²SCAN, shallow filled d levels left gaps too narrow, by 1.4 eV in CuCl and 0.5 in ZnO, probably partly because our basis is incomplete. The DFT code calculates the quasiparticle levels. Our own scripts extrapolate them in plane waves and k-points, interpolate the corrections onto the crystal's denser bands, and for heavy atoms may estimate spin–orbit coupling from its effect in r²SCAN.", "caveats": ["One step of GW depends on its start. From PBE it usually leaves gaps too narrow, most with shallow filled d levels, or where it more than doubles PBE's gap."]}, "notes": ["G₀W₀ from PBE, by the DFT code, on the structure that r²SCAN+rVV10 relaxed in the DFT code, with the screening's full dependence on frequency and without spin–orbit coupling or phonons."], "caution": "Some of these results are doubtful; see the notes after them.", "structure": {"cell": {"a": 7.031, "b": 7.623, "c": 10.353, "alpha": 108.98, "beta": 90.95, "gamma": 116.28}, "sites": [["Nb", "2i", 0.1069, 0.2231, 0.2236], ["I", "2i", 0.0759, 0.8129, 0.558], ["I", "2i", 0.1272, 0.6113, 0.85], ["I", "2i", 0.2479, 0.1897, 0.9542], ["I", "2i", 0.3167, 0.0052, 0.2507], ["I", "2i", 0.4606, 0.592, 0.3369]], "relaxed_in": "r²SCAN+rVV10", "starting_structure": "a measured one from the Crystallography Open Database"}, "values": {"band_gap_by_G₀W₀_from_PBE_in_eV": 1.52, "least_direct_gap_by_G₀W₀_from_PBE_in_eV": 1.6, "excess_of_the_least_direct_gap_over_the_band_gap_by_G₀W₀_from_PBE_in_eV": 0.08}, "notes_on_the_results": {"notes": ["Band gap by G₀W₀: 1.52 eV, indirect, from Γ to a point near k = (0.33, 0.14, −0.34). The least direct gap is 1.60 eV, at Γ. Here k is in the reciprocal axes of the conventional cell.", "In PBE, G₀W₀'s two edge states lie 0.71 eV apart. With bare exact exchange in place of PBE's exchange and correlation they would lie 7.6 eV apart, so screening takes back 6.1 eV. The quasiparticles' weights Z are 0.69 at the top and 0.66 at the bottom.", "Convergence: 12 k-points, with the screening and the empty bands cut off at 100 eV, give an unconverged 1.54 eV. Extrapolating the mesh, from 4 and 12 points, changes that by +0.03 eV. Extrapolating the basis, by runs with harder PAW files and cutoffs of up to 260 eV on a coarser mesh, and by a remainder that is fitted to higher cutoffs in small cells, changes it by −0.05 eV. An edge lies between the mesh's points, where the correction is interpolated. The numerical error is about ±0.06 eV, mostly from the basis.", "Spin–orbit coupling narrows r²SCAN's gap by 0.28 eV."], "on_the_method": {"caveats": ["An edge lies between the mesh's points, where the correction is interpolated. The numerical error is about ±0.06 eV, mostly from the basis."], "uncertainty_of_the_calculation": {"band gap": "0.06 eV"}}}, "run_times": {"this_calculation": ["G₀W₀@PBE quasiparticle energies with their ground state, 3 runs (12 atoms): from 2.1 min (2 k-points, 1,147 bands, 100 eV screening cutoff) to 4.3 min (4 k-points, 1,147 bands, 100 eV screening cutoff) on 4 vCPUs (AMD EPYC), summing to 10 min.", "G₀W₀@PBE quasiparticle energies with their ground state, 2 runs (12 atoms): 3.9 min (2 k-points, 2,322 bands, 165 eV screening cutoff) and 7.3 min (12 k-points, 1,147 bands, 100 eV screening cutoff) on 16 vCPUs (AMD EPYC).", "G₀W₀@PBE quasiparticle energies with their ground state (12 atoms, 2 k-points, 4,496 bands, 260 eV screening cutoff): 12 min on 60 vCPUs (AMD EPYC).", "r²SCAN+rVV10 single point with band energies (12 atoms, 60 k-points, bands at 6 k-points): 8 s on 16 vCPUs (AMD EPYC).", "r²SCAN single point (12 atoms, 24 k-points): 13 s on 4 vCPUs (AMD EPYC).", "r²SCAN single point (12 atoms, 90 k-points): 9 s on 16 vCPUs (AMD EPYC).", "r²SCAN single point with band energies, 4 runs (12 atoms, 60 k-points): from 9 s (bands at 15 k-points) to 19 s (bands at 190 k-points) on 16 vCPUs (AMD EPYC), summing to 49 s.", "r²SCAN+SOC single point with band energies (12 atoms, 48 k-points, with a search for the band edges over many further k-points): 31 s on 16 vCPUs (AMD EPYC).", "Together these used 16 vCPU-hours."]}}